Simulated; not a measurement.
{"formula": "ZnAlAsSe", "space_group": "R3m", "property": "elastic stiffness", "method": {"name": "r²SCAN, from the stresses under strains of about 1% with the atoms relaxed, at 0 K", "program": "dft", "known_error": "In our tests of r²SCAN on semiconductors and insulators without moments, the bulk modulus was typically 6% from the measured one (167 crystals), and the shear modulus 4%, mostly too high (57)."}, "notes": ["The constants are the independent ones, in Voigt's notation, with x along a and y in the plane of a and b.", "The first three moduli are a polycrystal's, as Hill's means of Reuss's and Voigt's bounds, and they give the sound speeds and the Debye temperature. The hydrostatic bulk modulus is a single crystal's, in the limit of zero pressure. The minimum conductivity is Cahill's estimate of what vibrations alone would carry in the same solid fully disordered, at high temperature, and isn't the crystal's.", "An elastically stable crystal can still have unstable vibrations.", "The remaining notes are on the crystal's structure and ground state.", "The gap in r²SCAN is typically 20 to 30% too narrow, by our tests."], "structure": {"cell": {"a": 4.011, "c": 19.63}, "sites": [["Zn", "3a", 0, 0, 0], ["Al", "3a", 0, 0, 0.496], ["As", "3a", 0, 0, 0.1234], ["Se", "3a", 0, 0, 0.6205]], "relaxed_in": "r²SCAN", "starting_structure": "a calculated one, made by putting other elements into a structure from the Materials Project or the Crystallography Open Database and relaxing it with the learned potential PET-OMat"}, "values": {"bulk_modulus_GPa": 69.8, "shear_modulus_GPa": 37.5, "young_modulus_GPa": 95.5, "poisson_ratio": 0.27, "elastically_stable": true, "elastic_constants_GPa": {"C11": 127, "C12": 44.5, "C13": 36.7, "C33": 137, "C44": 32.9, "C14": -11.8}, "density_g_per_cm3": 4.49, "hydrostatic_bulk_modulus_GPa": 69.8, "bulk_modulus_bounds_GPa": [69.8, 69.8], "shear_modulus_bounds_GPa": [35.3, 39.7], "universal_anisotropy_index": 0.63, "bulk_over_shear_modulus": 1.86, "young_moduli_along_x_y_z_GPa": [100.0, 100.0, 122], "linear_compressibilities_along_x_y_z_per_TPa": [4.81, 4.81, 4.7], "longitudinal_sound_speed_km_per_s": 5.17, "transverse_sound_speed_km_per_s": 2.89, "mean_sound_speed_km_per_s": 3.22, "debye_temperature_K": 338, "minimum_lattice_thermal_conductivity_W_per_m_K": 0.76}, "ground_state": {"method": "r²SCAN", "program": "dft", "energy_above_hull_meV_per_atom": 1, "magnetic_order": "none"}, "run_times": {"this_property": ["r²SCAN relaxation in a fixed cell for the elastic constants, 4 runs (4 atoms, 196 k-points): from 21 s to 28 s (both of those: 5 steps) on 4 vCPUs (AMD EPYC), summing to 94 s."]}}